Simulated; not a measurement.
{"formula": "NbMnRuRh", "space_group": "F-43m", "property": "Bader charges", "method": {"name": "r²SCAN, with Bader's analysis of the density", "program": "our DFT code", "known_error": "In our tests on over 100 crystals, our DFT code's and VASP's mean charges of an element differed by 0.01 e in the median, and by about 0.3 e at most, in perchlorates, where our DFT code's match a calculation with all the electrons."}, "notes": ["A Bader charge is not an oxidation state: in a salt it's usually smaller, and in an alloy it also counts how the atoms share the space.", "Our own script averages the atoms' charges, and gives any maximum of the density on a bond between two like atoms of a non-metal or metalloid to those atoms.", "Electrons between the atoms, as in an electride, count as an atom's unless the density has a maximum there.", "The remaining notes are on the crystal's structure and ground state.", "r²SCAN can give a metal moments that are too large, or that the real one lacks, and can choose the wrong order."], "values": {"mean_charges_e": {"Nb": 1.33, "Mn": 0.69, "Ru": -0.96, "Rh": -1.06}, "mean_basin_volumes_Å3": {"Nb": 12.8, "Mn": 10.9, "Ru": 18.1, "Rh": 18.0}}, "structure": {"cell": {"a": 6.206}, "sites": [["Nb", "4a", 0, 0, 0], ["Mn", "4b", 0.5, 0.5, 0.5], ["Ru", "4c", 0.25, 0.25, 0.25], ["Rh", "4d", 0.75, 0.75, 0.75]], "relaxed_in": "r²SCAN", "starting_structure": "a calculated one from the Alexandria database"}, "ground_state": {"method": "r²SCAN", "program": "our DFT code", "energy_above_hull_meV_per_atom": 0, "magnetic_order": "ferromagnetic"}, "run_times": {"this_property": ["Our DFT code, r²SCAN single point with Bader charges (4 atoms, 15×15×15 k-mesh, spin-polarised): 45 s on 4 vCPUs (Intel Xeon)."]}}